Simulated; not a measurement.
{"formula": "Sc6CN2", "space_group": "C2/m", "property": "vacancy", "of": {"defect": "C vacancy", "charge": 0}, "method": {"name": "r²SCAN supercell, relaxed in a fixed cell", "program": "dft", "known_error": "In 25 pure metals the vacancy's energy was 0.3 eV from the measured one on average and up to 1.1 eV off; no alloy or metallic compound was checked, and of magnetic compounds only two oxides, whose O vacancies were 0.3 and 0.9 eV too high."}, "notes": ["It is in a supercell of 54 atoms that repeats every 9.8 Å.", "In the compound the chemical potential of C is at most its element's, and wherever it is lower, the vacancy costs less by as much."], "caution": "Some of these results are doubtful; see the notes after them.", "values": {"formation_energy_with_its_atom_put_in_its_element_eV": 2.49, "the_same_with_no_atom_moved_eV": 2.62, "element_as": "graphite (space group P6_3/mmc)", "change_of_net_moment_muB": null}, "structure": {"cell": {"a": 14.286, "b": 3.256, "c": 6.57, "beta": 104.06}, "sites": [["Sc", "4i", 0.1626, 0, 0.0983], ["Sc", "4i", 0.1722, 0, 0.5711], ["Sc", "4i", 0.4947, 0, 0.7598], ["C", "2a", 0, 0, 0], ["N", "4i", 0.3315, 0, 0.6635]], "relaxed_in": "r²SCAN", "starting_structure": "a calculated one from the Alexandria database"}, "ground_state": {"method": "r²SCAN", "program": "dft", "energy_above_hull_meV_per_atom": 22, "magnetic_order": "none"}, "notes_on_the_results": {"notes": ["Relaxing moves the nearest atoms: 6 Sc by 0.07 Å outwards.", "A learned potential (PET-OMat) gave DFT its first guess, and found no other low minimum by pushing the atoms around this vacancy.", "It came out with a moment of 1.2 μB, which isn't settled, since r²SCAN gives false moments to some non-magnetic metals."]}, "run_times": {"this_property": ["The learned potential PET-OMat, relaxations of a supercell with a vacancy (53 atoms, 1 defect position): 19 s on 16 vCPUs (Intel Xeon).", "r²SCAN relaxation in a fixed cell, 3 runs (18 k-points): from 15 s (54 atoms, 4 steps) to 82 s (53 atoms, spin-polarised, 3 steps) on 16 vCPUs (Intel Xeon), summing to 2.1 min.", "r²SCAN single point, 4 runs (53 atoms, spin-polarised): from 1.9 min (18 k-points) to 6.4 min (180 k-points) on 16 vCPUs (Intel Xeon), summing to 14 min.", "r²SCAN single point, 2 runs (9 atoms): 10 s (108 k-points) and 52 s (1,080 k-points) on 4 vCPUs (Intel Xeon).", "Together these used 4.6 vCPU-hours.", "Its runs, timed or not, include those on the perfect crystal, but not any shared ones behind its element's energy."]}}